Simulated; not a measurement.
{"series": "W through openings in monolayer 1T-HfS₂", "what_changes": "the opening", "about": "These values are gathered from the members' own records, and the series may have further members that aren't given here. A pair of members is compared in the methods that have both. The methods disagree on it if two put it in opposite orders, each by more than any stated margin, and it's otherwise too close to tell if one is within that margin. Signs are counted likewise. A percentage is null where the mean size is within the margin. Agreement between methods doesn't show that they're right.", "quantities": [{"quantity": "the barrier for one neutral atom to pass through, from where it lands on the upper face (0 where it falls into the opening; a low one can hide a deep trap, as it leaves out the energy to get away), in eV", "methods_and_checks": ["Plane-wave PAW DFT in our DFT code, on a neutral, free-standing sheet. r²SCAN+rVV10 (in TaS₂ and NbS₂, rev-vdW-DF2) relaxed the minima and paths, which the learned potential PET-MAD-S 1.6 proposed, and the other functionals are single points at its structures. The barriers are unchecked, as we found no measured one for a metal's passage through a known opening. Against related measurements, mostly on supported sheets or bulk crystals, r²SCAN+rVV10 missed two of our marks. Taking a top under the free atom's energy plus 0.3 eV as passable, it gave 4 of 5 reported outcomes (3 of them inferred with DFT's help), but not the only one that was blocked, Au at bilayer silica. For K on graphene it gave a binding 46% (0.46 eV) stronger, and a height just over 7% lower, than those on graphite, against marks of 25% and 7%. It met our marks on 6 bond lengths in graphene's holes (1.2% off on average; 4 are EXAFS fits of N-doped carbon powders) and on adatoms' sites and magnetism (5 of 6 right, but not Co's site). The search can miss a lower path or minimum. A second one, with other random starts and twice the effort, moved 5 of 58 random cases' barriers by over 0.1 eV: one down by 0.4 eV (53%), and four up by 8 to 14%. Another learned potential led DFT to a barrier over 0.1 eV lower in 2 of 27 (by 4 to 5%), and to such a deeper minimum in 1 of 28 (by 7% of its binding). Cells about twice as large moved 10 barriers by 0.05 eV on average (1.5% of their mean, but 45% of the smallest), and their binding energies by up to 7%, though the cases that depend most on the k-mesh weren't among them. In 4 cases VASP, on the same structures, differed by up to 0.02 eV in the barrier (at most 8%) and up to 0.13 eV in the binding energy (29% of that one)."], "members": [{"member": "no defect", "note": "The finer k-mesh moved r²SCAN+rVV10's binding energy from 4.74 to 4.32 eV, so it probably depends on the cell's size too.", "r²SCAN+rVV10": 2.56, "HSE06+rVV10": 2.65, "rev-vdW-DF2": 2.23, "RPBE": 2.26}, {"member": "one S vacancy in the upper face", "note": "In r²SCAN+rVV10 the cell's moment is 0 μB at the upper landing and 2 at the top, so the barrier assumes that the spin changes freely on the way.", "r²SCAN+rVV10": 2.1, "HSE06+rVV10": 2.22, "rev-vdW-DF2": 1.88, "RPBE": 1.93}, {"member": "two S vacancies, one in each face and as close as they can be", "r²SCAN+rVV10": 1.42, "HSE06+rVV10": 1.49, "rev-vdW-DF2": 1.39, "RPBE": 1.54}], "agreement": {"margin": 0.1, "all methods": {"on_each_member's_sign": {"agree": 3, "disagree": 0}, "on_each_pair's_order": {"agree": 3, "disagree": 0}}, "HSE06+rVV10 against r²SCAN+rVV10": {"on_each_member's_sign": {"agree": 3, "disagree": 0}, "on_each_pair's_order": {"agree": 3, "disagree": 0}, "mean_difference": 0.0933, "mean_absolute_difference_as_percent_of_the_mean_size": 4.6, "mean_absolute_difference_in_changes_between_members_as_percent_of_their_mean_size": 4.4}, "rev-vdW-DF2 against r²SCAN+rVV10": {"on_each_member's_sign": {"agree": 3, "disagree": 0}, "on_each_pair's_order": {"agree": 3, "disagree": 0}, "mean_difference": -0.193, "mean_absolute_difference_as_percent_of_the_mean_size": 9.5, "mean_absolute_difference_in_changes_between_members_as_percent_of_their_mean_size": 26.3}, "RPBE against r²SCAN+rVV10": {"on_each_member's_sign": {"agree": 3, "disagree": 0}, "on_each_pair's_order": {"agree": 3, "disagree": 0}, "mean_difference": -0.117, "mean_absolute_difference_as_percent_of_the_mean_size": 9.7, "mean_absolute_difference_in_changes_between_members_as_percent_of_their_mean_size": 36.8}}}, {"quantity": "the atom's binding energy in the deepest minimum that was found at the opening with the sheet's atoms in their places, from the free atom (positive where it binds), in eV", "methods_and_checks": ["Plane-wave PAW DFT in our DFT code, on a neutral, free-standing sheet. r²SCAN+rVV10 (in TaS₂ and NbS₂, rev-vdW-DF2) relaxed the minima and paths, which the learned potential PET-MAD-S 1.6 proposed, and the other functionals are single points at its structures. The barriers are unchecked, as we found no measured one for a metal's passage through a known opening. Against related measurements, mostly on supported sheets or bulk crystals, r²SCAN+rVV10 missed two of our marks. Taking a top under the free atom's energy plus 0.3 eV as passable, it gave 4 of 5 reported outcomes (3 of them inferred with DFT's help), but not the only one that was blocked, Au at bilayer silica. For K on graphene it gave a binding 46% (0.46 eV) stronger, and a height just over 7% lower, than those on graphite, against marks of 25% and 7%. It met our marks on 6 bond lengths in graphene's holes (1.2% off on average; 4 are EXAFS fits of N-doped carbon powders) and on adatoms' sites and magnetism (5 of 6 right, but not Co's site). The search can miss a lower path or minimum. A second one, with other random starts and twice the effort, moved 5 of 58 random cases' barriers by over 0.1 eV: one down by 0.4 eV (53%), and four up by 8 to 14%. Another learned potential led DFT to a barrier over 0.1 eV lower in 2 of 27 (by 4 to 5%), and to such a deeper minimum in 1 of 28 (by 7% of its binding). Cells about twice as large moved 10 barriers by 0.05 eV on average (1.5% of their mean, but 45% of the smallest), and their binding energies by up to 7%, though the cases that depend most on the k-mesh weren't among them. In 4 cases VASP, on the same structures, differed by up to 0.02 eV in the barrier (at most 8%) and up to 0.13 eV in the binding energy (29% of that one)."], "members": [{"member": "no defect", "note": "The finer k-mesh moved r²SCAN+rVV10's binding energy from 4.74 to 4.32 eV, so it probably depends on the cell's size too.", "r²SCAN+rVV10": 4.32, "HSE06+rVV10": 4.31, "rev-vdW-DF2": 5.17, "RPBE": 4.07}, {"member": "one S vacancy in the upper face", "r²SCAN+rVV10": 4.84, "HSE06+rVV10": 5.0, "rev-vdW-DF2": 5.36, "RPBE": 4.3}, {"member": "two S vacancies, one in each face and as close as they can be", "r²SCAN+rVV10": 5.22, "HSE06+rVV10": 5.3, "rev-vdW-DF2": 5.71, "RPBE": 4.66}], "agreement": {"margin": 0.1, "all methods": {"on_each_member's_sign": {"agree": 3, "disagree": 0}, "on_each_pair's_order": {"agree": 3, "disagree": 0}}, "HSE06+rVV10 against r²SCAN+rVV10": {"on_each_member's_sign": {"agree": 3, "disagree": 0}, "on_each_pair's_order": {"agree": 3, "disagree": 0}, "mean_difference": 0.0767, "mean_absolute_difference_as_percent_of_the_mean_size": 1.7, "mean_absolute_difference_in_changes_between_members_as_percent_of_their_mean_size": 18.9}, "rev-vdW-DF2 against r²SCAN+rVV10": {"on_each_member's_sign": {"agree": 3, "disagree": 0}, "on_each_pair's_order": {"agree": 3, "disagree": 0}, "mean_difference": 0.62, "mean_absolute_difference_as_percent_of_the_mean_size": 12.9, "mean_absolute_difference_in_changes_between_members_as_percent_of_their_mean_size": 40.0}, "RPBE against r²SCAN+rVV10": {"on_each_member's_sign": {"agree": 3, "disagree": 0}, "on_each_pair's_order": {"agree": 3, "disagree": 0}, "mean_difference": -0.45, "mean_absolute_difference_as_percent_of_the_mean_size": 9.4, "mean_absolute_difference_in_changes_between_members_as_percent_of_their_mean_size": 34.4}}}]}